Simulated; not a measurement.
{"material": "La(111) on C-ended Ti₃AlC(001) (antiperovskite structure)", "family": "metal films on conducting carbides and nitrides", "design": {"metal": "La(111)", "substrate": "Ti3AlC(001):C"}, "interface": "La(111) on C-ended Ti₃AlC(001) (antiperovskite structure)", "metal_structure": "fcc", "model": "A clean film on a clean face, at 0 K. It is strained to a common cell with at least six of its atoms to a layer, and never to a smaller one or a multiple of that, even where the two lattices match, so it usually meets the face at many different sites. The work of adhesion is the work to part them, or twice the metal's surface energy if that is less. The contact angle follows from it by the Young–Dupré equation.", "method": "r²SCAN+rVV10 with PAW at 450 eV, in the DFT code. The learned potential PET-MAD searched for the face's reconstruction and the film's placing, and DFT relaxed the lowest that it found, with the ceramic's lower half held and the film's outer layers rigid. There is no dipole correction. Each material's crystal and surface energy, and an insulator's band edges, were calculated once beforehand, and aren't among this design's timed runs.", "check_against_measurements": {"summary": "The work of adhesion was compared with published wetting, mostly read at second hand (Samsonov 1980, Xiao 1996, Nicholas 1998, Frage 2002, and others). Nearly all is of liquid drops, whose works were divided by 0.78, the median ratio of the liquids' measured tensions to the calculated surface energies. Only six pairs on these crystals were scored, too few for a verdict. Changes between Ag, Cu, Co and Ni on TiN were 0.89 J/m² off, against 1.68 for predicting none. The one change of substrate was 2.7 J/m² off, against a single doubtful angle for Co on ZrN, so the least change is supported only for a change of metal. On TiN and TiC, Ag, Cu, Co and Sn came out 0.5 to 1.2 J/m² too high. Pairs that reacted in the laboratory or were disputed were left out, though some are allowed here, such as Co on TiC. The angle was not scored, and the height is unchecked. Those six are all on the rock salt structure. Two that were found later, Cu on Mo₂C and Ag on Ti₂SnC, were missed by 0.1 and 0.2 J/m². The second was calculated to wet fully, so its value is just twice silver's surface energy. The other structures are unchecked, as are films of Sb, Bi and compounds.", "properties": {"work of adhesion": {"bar": "missed, with an error in a change of 1.30 J/m² where at most 0.45 was allowed, on 4 independent changes where 8 were needed", "least_change_taken_as_resolved": "1.5 J/m²"}}}, "warnings": ["This face's ending names its highest atoms, or an ionic crystal's highest cation, which needn't make up its whole outer plane."], "caution": "Some of these results are doubtful; see the notes after them.", "work_of_adhesion_J_per_m2": 1.7, "work_to_part_J_per_m2": 2.39, "work_to_part_before_sides_relax_J_per_m2": 2.67, "work_to_part_by_PET_MAD_J_per_m2": 2.12, "given_back_as_sides_relax_J_per_m2": {"film": 0.22, "ceramic": 0.07}, "contact_angle_degrees": 0, "metal_surface_energy_J_per_m2": 0.85, "ceramic_surface_energy_mean_of_both_faces_J_per_m2": 2.25, "first_layer_above_highest_ceramic_atom_angstrom": 2.31, "first_layer_to_nearest_ceramic_atom": {"La–Ti": {"least_angstrom": 3.08, "mean_angstrom": 3.27, "film_atoms": 12, "film_atoms_near_the_least": 11, "near_means_within_angstrom": 0.35}, "La–Al": {"least_angstrom": 4.79, "mean_angstrom": 5.11, "film_atoms": 12, "film_atoms_near_the_least": 6, "near_means_within_angstrom": 0.35}, "La–C": {"least_angstrom": 2.52, "mean_angstrom": 2.92, "film_atoms": 12, "film_atoms_near_the_least": 7, "near_means_within_angstrom": 0.35}}, "in_the_top_angstrom_of_a_cell_of_the_bare_face": "1 C and 2 Ti", "area_angstrom2": 138.5, "film_principal_strains": [0.034, -0.058], "angle_as_laid_between_film_shortest_in_plane_bond_and_face_shortest_repeat_degrees": 5.7, "k_mesh": [3, 2, 1], "crystals": ["Ti₃AlC is indexed in Pm-3m, with a = 4.160 Å, as DFT relaxed it. It started from the Materials Project's entry mp-3271, which PET-MAD relaxed first."], "structure_relaxed_by_PET_MAD": {"cell_angstrom": [[4.16, 8.321, 0.0], [-12.481, 8.321, 0.0], [0.0, 0.0, 29.018]], "elements": ["Ti", "Ti", "Ti", "Ti", "Ti", "Ti", "Ti", "Ti", "Al", "Al", "Al", "Al", "Al", "Al", "Al", "Al", "Ti", "Ti", "Ti", "Ti", "Ti", "Ti", "Ti", "Ti", "Ti", "Ti", "Ti", "Ti", "Ti", "Ti", "Ti", "Ti", "C", "C", "C", "C", "C", "C", "C", "C", "Ti", "Ti", "Ti", "Ti", "Ti", "Ti", "Ti", "Ti", "Al", "Al", "Al", "Al", "Al", "Al", "Al", "Al", "Ti", "Ti", "Ti", "Ti", "Ti", "Ti", "Ti", "Ti", "Ti", "Ti", "Ti", "Ti", "Ti", "Ti", "Ti", "Ti", "C", "C", "C", "C", "C", "C", "C", "C", "La", "La", "La", "La", "La", "La", "La", "La", "La", "La", "La", "La", "La", "La", "La", "La", "La", "La", "La", "La", "La", "La", "La", "La", "La", "La", "La", "La", "La", "La", "La", "La", "La", "La", "La", "La", "La", "La", "La", "La", "La", "La", "La", "La", "La", "La", "La", "La"], "positions_angstrom": [[-6.241, 10.401, 5.5], [-6.241, 14.561, 5.5], [-2.081, 6.24, 5.5], [-2.081, 10.401, 5.5], [-6.241, 6.24, 5.5], [-10.401, 10.401, 5.5], [2.08, 6.24, 5.5], [-2.081, 2.08, 5.5], [-8.321, 8.321, 5.611], [-8.321, 12.481, 5.611], [-4.16, 4.16, 5.611], [-4.16, 8.321, 5.611], [-4.16, 12.481, 5.611], [-0.0, 0.0, 5.611], [-0.0, 4.16, 5.611], [-0.0, 8.321, 5.611], [-6.241, 8.321, 7.549], [-6.241, 12.481, 7.549], [-2.08, 4.16, 7.549], [-2.08, 8.321, 7.549], [-6.241, 4.16, 7.549], [-10.401, 8.321, 7.549], [2.08, 4.16, 7.549], [2.08, 8.321, 7.549], [-8.321, 10.401, 7.549], [-8.321, 14.561, 7.549], [-4.16, 6.24, 7.549], [-4.16, 10.401, 7.549], [-8.321, 6.24, 7.549], [0.0, 2.08, 7.549], [0.0, 6.24, 7.549], [-0.0, 10.401, 7.549], [-6.241, 10.401, 7.549], [-6.241, 14.561, 7.549], [-2.08, 6.24, 7.549], [-2.08, 10.401, 7.549], [-6.241, 6.24, 7.549], [-10.401, 10.401, 7.549], [2.08, 6.24, 7.549], [-2.08, 2.08, 7.549], [-6.253, 10.336, 9.626], [-6.227, 14.626, 9.634], [-2.064, 6.283, 9.646], [-2.078, 10.364, 9.608], [-6.262, 6.278, 9.628], [-10.397, 10.36, 9.631], [2.076, 6.295, 9.609], [-2.074, 2.054, 9.656], [-8.329, 8.318, 9.696], [-8.325, 12.477, 9.624], [-4.162, 4.152, 9.612], [-4.167, 8.302, 9.666], [-4.161, 12.488, 9.638], [0.01, 0.032, 9.676], [-0.004, 4.188, 9.62], [0.009, 8.332, 9.663], [-6.218, 8.293, 11.772], [-6.249, 12.468, 11.502], [-2.091, 4.174, 11.484], [-2.067, 8.313, 11.663], [-6.226, 4.144, 11.57], [-10.452, 8.345, 11.808], [2.074, 4.205, 11.553], [2.117, 8.357, 11.687], [-8.315, 10.378, 11.658], [-8.322, 14.558, 11.578], [-4.161, 6.178, 11.587], [-4.159, 10.388, 11.587], [-8.336, 6.234, 11.695], [-0.008, 2.19, 11.608], [0.009, 6.284, 11.652], [-0.011, 10.4, 11.611], [-6.236, 10.395, 11.801], [-6.254, 14.552, 11.82], [-2.082, 6.225, 11.982], [-2.092, 10.398, 11.754], [-6.251, 6.212, 11.795], [-10.404, 10.444, 11.803], [2.092, 6.278, 11.755], [-2.092, 2.12, 12.09], [-2.396, 10.572, 14.303], [0.75, 15.704, 14.388], [0.645, 11.891, 14.395], [-6.413, 14.077, 14.346], [-1.954, 18.812, 14.349], [-2.241, 14.327, 14.362], [-10.071, 14.483, 14.326], [-5.874, 19.355, 14.327], [-4.435, 16.575, 14.621], [-12.243, 16.84, 14.531], [-8.913, 21.414, 14.358], [-8.695, 17.509, 14.426], [-1.049, 13.124, 17.547], [-1.589, 9.527, 17.426], [2.336, 14.517, 17.318], [-4.461, 14.954, 17.743], [-4.512, 11.799, 17.385], [-1.046, 16.656, 17.301], [-7.232, 16.816, 17.254], [-7.93, 13.376, 17.588], [-3.91, 18.577, 17.607], [-10.414, 19.2, 17.381], [-10.844, 15.877, 17.64], [-7.338, 20.511, 17.598], [0.6, 14.386, 20.498], [0.253, 10.919, 20.498], [-0.093, 7.452, 20.498], [-2.52, 16.466, 20.498], [-2.867, 12.999, 20.498], [-3.214, 9.532, 20.498], [-5.64, 18.546, 20.498], [-5.987, 15.079, 20.498], [-6.334, 11.612, 20.498], [-8.761, 20.627, 20.498], [-9.107, 17.16, 20.498], [-9.454, 13.693, 20.498], [-1.942, 11.15, 23.518], [1.871, 16.004, 23.518], [1.525, 12.537, 23.518], [-5.063, 13.23, 23.518], [-1.249, 18.084, 23.518], [-1.596, 14.617, 23.518], [-8.183, 15.31, 23.518], [-4.369, 20.164, 23.518], [-4.716, 16.697, 23.518], [-11.303, 17.391, 23.518], [-7.49, 22.244, 23.518], [-7.836, 18.777, 23.518]]}, "structure_relaxed_by_DFT": {"cell_angstrom": [[4.16, 8.321, 0.0], [-12.481, 8.321, 0.0], [0.0, 0.0, 29.018]], "elements": ["Ti", "Ti", "Ti", "Ti", "Ti", "Ti", "Ti", "Ti", "Al", "Al", "Al", "Al", "Al", "Al", "Al", "Al", "Ti", "Ti", "Ti", "Ti", "Ti", "Ti", "Ti", "Ti", "Ti", "Ti", "Ti", "Ti", "Ti", "Ti", "Ti", "Ti", "C", "C", "C", "C", "C", "C", "C", "C", "Ti", "Ti", "Ti", "Ti", "Ti", "Ti", "Ti", "Ti", "Al", "Al", "Al", "Al", "Al", "Al", "Al", "Al", "Ti", "Ti", "Ti", "Ti", "Ti", "Ti", "Ti", "Ti", "Ti", "Ti", "Ti", "Ti", "Ti", "Ti", "Ti", "Ti", "C", "C", "C", "C", "C", "C", "C", "C", "La", "La", "La", "La", "La", "La", "La", "La", "La", "La", "La", "La", "La", "La", "La", "La", "La", "La", "La", "La", "La", "La", "La", "La", "La", "La", "La", "La", "La", "La", "La", "La", "La", "La", "La", "La", "La", "La", "La", "La", "La", "La", "La", "La", "La", "La", "La", "La"], "positions_angstrom": [[-6.241, 10.401, 5.5], [-6.241, 14.561, 5.5], [-2.081, 6.24, 5.5], [-2.081, 10.401, 5.5], [-6.241, 6.24, 5.5], [-10.401, 10.401, 5.5], [2.08, 6.24, 5.5], [-2.081, 2.08, 5.5], [-8.321, 8.321, 5.611], [-8.321, 12.481, 5.611], [-4.16, 4.16, 5.611], [-4.16, 8.321, 5.611], [-4.16, 12.481, 5.611], [-0.0, 0.0, 5.611], [-0.0, 4.16, 5.611], [-0.0, 8.321, 5.611], [-6.241, 8.321, 7.549], [-6.241, 12.481, 7.549], [-2.08, 4.16, 7.549], [-2.08, 8.321, 7.549], [-6.241, 4.16, 7.549], [-10.401, 8.321, 7.549], [2.08, 4.16, 7.549], [2.08, 8.321, 7.549], [-8.321, 10.401, 7.549], [-8.321, 14.561, 7.549], [-4.16, 6.24, 7.549], [-4.16, 10.401, 7.549], [-8.321, 6.24, 7.549], [0.0, 2.08, 7.549], [0.0, 6.24, 7.549], [0.0, 10.401, 7.549], [-6.241, 10.401, 7.549], [-6.241, 14.561, 7.549], [-2.08, 6.24, 7.549], [-2.08, 10.401, 7.549], [-6.241, 6.24, 7.549], [-10.401, 10.401, 7.549], [2.08, 6.24, 7.549], [-2.08, 2.08, 7.549], [-6.261, 10.32, 9.619], [-6.233, 14.634, 9.622], [-2.039, 6.287, 9.637], [-2.074, 10.358, 9.597], [-6.266, 6.289, 9.612], [-10.388, 10.344, 9.627], [2.082, 6.278, 9.6], [-2.068, 2.037, 9.644], [-8.328, 8.314, 9.663], [-8.323, 12.459, 9.586], [-4.152, 4.152, 9.568], [-4.163, 8.297, 9.621], [-4.164, 12.485, 9.578], [0.021, 0.011, 9.638], [0.013, 4.176, 9.578], [0.012, 8.324, 9.623], [-6.204, 8.285, 11.702], [-6.242, 12.457, 11.422], [-2.058, 4.166, 11.407], [-2.056, 8.306, 11.574], [-6.226, 4.14, 11.446], [-10.456, 8.314, 11.792], [2.054, 4.171, 11.503], [2.116, 8.349, 11.593], [-8.295, 10.379, 11.628], [-8.315, 14.522, 11.509], [-4.148, 6.172, 11.495], [-4.148, 10.397, 11.486], [-8.327, 6.228, 11.615], [-0.008, 2.171, 11.519], [-0.0, 6.274, 11.572], [0.007, 10.416, 11.516], [-6.208, 10.391, 11.818], [-6.246, 14.518, 11.821], [-2.081, 6.202, 11.983], [-2.08, 10.394, 11.774], [-6.238, 6.199, 11.795], [-10.392, 10.408, 11.827], [2.098, 6.257, 11.763], [-2.098, 2.11, 12.043], [-2.342, 10.609, 14.289], [0.924, 15.658, 14.32], [0.753, 12.007, 14.277], [-6.293, 14.029, 14.298], [-1.788, 18.67, 14.321], [-2.201, 14.206, 14.31], [-9.944, 14.535, 14.281], [-5.71, 19.43, 14.317], [-4.331, 16.595, 14.658], [-12.164, 16.944, 14.456], [-8.689, 21.398, 14.376], [-8.703, 17.584, 14.32], [-0.922, 12.931, 17.585], [-1.573, 9.516, 17.609], [2.426, 14.37, 17.335], [-4.253, 14.945, 17.652], [-4.505, 11.616, 17.566], [-0.886, 16.433, 17.48], [-7.06, 16.989, 17.418], [-7.713, 13.491, 17.505], [-3.785, 18.548, 17.615], [-10.418, 19.117, 17.488], [-10.656, 15.759, 17.547], [-7.03, 20.533, 17.602], [0.466, 14.459, 20.482], [0.12, 10.992, 20.482], [-0.227, 7.525, 20.482], [-2.654, 16.539, 20.482], [-3.001, 13.072, 20.482], [-3.347, 9.605, 20.482], [-5.774, 18.62, 20.482], [-6.121, 15.153, 20.482], [-6.468, 11.686, 20.482], [-8.895, 20.7, 20.482], [-9.241, 17.233, 20.482], [-9.588, 13.766, 20.482], [-2.076, 11.223, 23.502], [1.738, 16.077, 23.502], [1.391, 12.61, 23.502], [-5.196, 13.304, 23.502], [-1.383, 18.157, 23.502], [-1.73, 14.69, 23.502], [-8.317, 15.384, 23.502], [-4.503, 20.237, 23.502], [-4.85, 16.77, 23.502], [-11.437, 17.464, 23.502], [-7.623, 22.318, 23.502], [-7.97, 18.851, 23.502]]}, "work_of_adhesion_is_capped": "The calculated work to part is larger than the metal's own work of cohesion, so the work of adhesion is the latter. The work to part is the interface's, and a margin of under about 0.1 J/m² doesn't settle which would break first.", "notes_on_the_results": {"warnings": ["The first layer's atoms have moved sideways against one another by 0.8 Å in rms, so that layer has turned or rearranged under the rest of the film, and the results are for that structure. In PET-MAD this placing takes 2.12 J/m² to part, against a median of 2.11 for all 16."]}, "run_times": ["search of a film's placings with PET-MAD (128 atoms): 80 s on 16 vCPUs (Intel Xeon).", "r²SCAN+rVV10 relaxation of a slab, 5 runs (48 to 128 atoms): 71 to 2,039 s each on 16 vCPUs (AMD EPYC, Intel Xeon)."]}